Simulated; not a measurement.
{"material": "TaPd₃ on SiGe(110)", "family": "metallic compounds on silicon and germanium", "design": {"semiconductor": "SiGe", "face": "(110)", "contact": "TaPd3"}, "name": "TaPd₃ on SiGe(110)", "semiconductor": "SiGe", "semiconductor_face": "(110)", "contact": "TaPd3", "contact_structure": "relaxed from COD 1523443", "contact_space_group": "I4/mmm", "spin": "none, so any magnetic order is left out", "terminating_element": null, "segregated_element": null, "method": "Periodic cells of alternating semiconductor and contact, each with two interfaces and its own orientation of the contact, which takes the strain. The learned potential PET-MAD chose each cell's endings and arrangement. Our DFT code then relaxed all but the semiconductor's middle in r²SCAN (PAW, 480 eV). A barrier joins r²SCAN's Fermi level to the bulk's HSE06 band edges through the electrostatic potential in that middle, with spin–orbit coupling in the valence edge. It and the interface energy are means of the cell's two interfaces. The interface energy is against the bulk semiconductor and the strained contact, whose strain energy is the learned potential's, at the chemical potentials given, which are in the middle of any range that is left free, and against the pure element for any added atoms. That with no reservoir has each cell at the potentials that favour it least, of those that the two crystals allow. A relaxation has settled once its forces are under 0.12 eV/Å and the next step promises under 0.03 eV, or once they are under 0.35 eV/Å and two steps have gained under 0.03 eV.", "check_against_measurements": {"summary": "This method failed its comparison with measurements on such contacts. Against published barriers of 12 compound contacts on Si and Ge, half of them sputtered nitrides and most with one reading, it was 0.30 eV off (root mean square). The difference between two contacts was 0.36 eV off, which is worse than the 0.26 eV of predicting none, and had the right sign in only 7 of 18 pairs that differ by 0.2 eV or more. Three of the nitrides, including the worst miss, had an amorphous layer at the interface, which the calculation lacks, but it fails without them too. SiGe and interface energies are unchecked. So these values are this method's, and aren't known to be a real contact's.", "properties": {}}, "notes": ["every interface is clean and at 0 K; the search lets the outer 3 to 4 Å of each crystal mix, which for a reactive metal can take up most or all of the contact, as that may be only 11 Å thick", "the search is short and can miss the lowest arrangement, and the barriers have no image lowering or band bending", "the k-mesh is shifted to leave out the zone's centre, so states at a band's very edge aren't sampled; a negative barrier means that the Fermi level lies in the band, and its size is rough", "VASP supplied the band edges' small steps from the k-mesh to the true extrema, and the spin–orbit shift", "SiGe is an ordered crystal, which stands for the alloy with equal parts"], "caution": "Some of these results are doubtful; see the notes after them.", "electron_barrier_eV": 0.78, "hole_barrier_eV": 0.25, "hse06_band_gap_eV": 1.03, "interface_energy_J_per_m2": 0.16, "interface_energy_with_no_reservoir_J_per_m2": 0.78, "values_are": "means over the cells", "cells_without_a_result": 0, "barrier_standard_error_eV": 0.21, "barrier_standard_error_is": "from the difference between a cell's two interfaces", "chemical_potentials_against_the_elements_eV": {"Si": 0.01, "Ge": 0.01, "Ta": -0.99, "Pd": -0.32}, "cells": [{"contact_face": "(110)", "contact_strains_percent": [0.7, -2.1], "area_angstrom2": 43.5, "formula": "Ge26Pd28Si25Ta6", "electron_barrier_eV": 0.78, "hole_barrier_eV": 0.25, "interface_energy_J_per_m2": 0.16, "rough_electron_barriers_at_the_semiconductors_upper_and_lower_faces_from_the_field_in_its_middle_eV": [0.57, 0.99], "k_mesh": [6, 4, 1], "largest_force_eV_per_angstrom": 0.094, "relaxation_settled": true, "thickest_mixed_layer_angstrom": 2.7, "contact_atoms": 34, "contact_atoms_over_3.6_angstrom_from_the_semiconductors": 13, "structure_from_the_learned_potential": {"lattice_angstrom": [[0.0, 5.545, 0.0], [-7.841, 0.0, 0.0], [0.034, -1.888, 36.3]], "species": ["Pd", "Ta", "Ta", "Pd", "Pd", "Pd", "Pd", "Pd", "Si", "Ge", "Pd", "Pd", "Ge", "Si", "Pd", "Si", "Ge", "Ge", "Si", "Si", "Ge", "Ge", "Si", "Si", "Ge", "Ge", "Si", "Si", "Ge", "Ge", "Si", "Si", "Ge", "Ge", "Si", "Si", "Ge", "Ge", "Si", "Si", "Ge", "Ge", "Si", "Si", "Ge", "Ge", "Si", "Si", "Ge", "Ge", "Ge", "Si", "Ge", "Si", "Ge", "Si", "Si", "Ge", "Pd", "Ge", "Ge", "Pd", "Pd", "Si", "Si", "Pd", "Pd", "Pd", "Pd", "Pd", "Ta", "Ta", "Pd", "Pd", "Pd", "Pd", "Pd", "Ta", "Ta", "Pd", "Pd", "Pd", "Pd", "Pd", "Pd"], "cartesian_positions_angstrom": [[-2.114, 2.218, -15.166], [-2.123, 4.997, -15.114], [-6.057, 2.214, -15.095], [-6.033, 4.94, -15.115], [-3.992, 3.58, -13.721], [-0.24, 0.914, -13.707], [-4.103, 0.82, -13.687], [-0.187, 3.696, -13.621], [-6.186, 5.514, -12.755], [-2.212, 2.081, -12.562], [-6.108, 2.362, -12.07], [-2.118, 5.038, -11.92], [-4.602, 4.235, -11.442], [-0.298, 3.404, -11.178], [-1.845, 1.745, -10.115], [-5.924, 1.425, -9.892], [-0.092, 5.518, -9.816], [-3.785, 0.216, -9.648], [-1.923, 2.703, -7.956], [-5.91, 2.781, -7.923], [-3.883, 4.113, -7.816], [-0.04, 4.162, -7.758], [-3.918, -0.01, -5.883], [0.003, 0.029, -5.855], [-5.869, 1.407, -5.914], [-1.964, 1.398, -5.911], [-1.96, 2.772, -3.921], [-5.881, 2.772, -3.921], [-3.921, 4.158, -3.921], [0.0, 4.158, -3.921], [0.0, 0.0, -1.96], [-3.921, 0.0, -1.96], [-1.96, 1.386, -1.96], [-5.881, 1.386, -1.96], [-5.881, 2.772, 0.0], [-1.96, 2.772, 0.0], [0.0, 4.158, 0.0], [-3.921, 4.158, 0.0], [-3.921, 0.0, 1.96], [0.0, 0.0, 1.96], [-5.881, 1.386, 1.96], [-1.96, 1.386, 1.96], [-1.96, 2.772, 3.921], [-5.881, 2.772, 3.921], [-3.921, 4.158, 3.921], [0.0, 4.158, 3.921], [-0.012, -0.004, 5.886], [-3.916, -0.004, 5.883], [-1.957, 1.389, 5.902], [-5.889, 1.385, 5.88], [-3.886, 4.097, 7.802], [-5.908, 2.805, 7.823], [-0.034, 4.18, 7.863], [-1.936, 2.716, 7.922], [-5.911, 1.321, 9.673], [-3.882, 5.56, 9.69], [-0.023, 5.523, 9.871], [-1.946, 1.471, 10.025], [-4.417, 1.762, 11.535], [-3.967, 4.19, 11.673], [-7.74, 3.956, 11.745], [-1.961, 2.711, 12.266], [-5.992, 5.468, 12.892], [-6.098, 2.534, 12.997], [-2.093, 0.567, 13.325], [-3.734, 4.453, 14.12], [-0.44, 4.456, 14.135], [-0.119, 1.642, 14.204], [-4.037, 1.682, 14.241], [-6.017, 3.2, 15.405], [-6.008, 0.287, 15.583], [-2.078, 3.025, 15.7], [-2.091, 0.347, 15.766], [-4.073, 4.466, 16.981], [-0.063, 1.716, 17.001], [-4.114, 1.715, 17.002], [-0.104, 4.469, 16.989], [-6.008, 3.108, 18.357], [-2.086, 0.334, 18.442], [-2.087, 3.096, 18.398], [-6.009, 0.314, 18.411], [-4.055, 1.707, 19.781], [-0.115, 4.48, 19.786], [-4.06, 4.476, 19.793], [-0.116, 1.719, 19.802]]}, "structure_relaxed_in_r2scan": {"lattice_angstrom": [[0.0, 5.545, 0.0], [-7.841, 0.0, 0.0], [0.046, -1.92, 36.285]], "species": ["Pd", "Ta", "Ta", "Pd", "Pd", "Pd", "Pd", "Pd", "Si", "Ge", "Pd", "Pd", "Ge", "Si", "Pd", "Si", "Ge", "Ge", "Si", "Si", "Ge", "Ge", "Si", "Si", "Ge", "Ge", "Si", "Si", "Ge", "Ge", "Si", "Si", "Ge", "Ge", "Si", "Si", "Ge", "Ge", "Si", "Si", "Ge", "Ge", "Si", "Si", "Ge", "Ge", "Si", "Si", "Ge", "Ge", "Ge", "Si", "Ge", "Si", "Ge", "Si", "Si", "Ge", "Pd", "Ge", "Ge", "Pd", "Pd", "Si", "Si", "Pd", "Pd", "Pd", "Pd", "Pd", "Ta", "Ta", "Pd", "Pd", "Pd", "Pd", "Pd", "Ta", "Ta", "Pd", "Pd", "Pd", "Pd", "Pd", "Pd"], "cartesian_positions_angstrom": [[-2.124, 2.258, -15.176], [-2.128, 5.021, -15.096], [-6.064, 2.256, -15.065], [-6.037, 4.973, -15.138], [-4.004, 3.617, -13.703], [-0.237, 0.945, -13.706], [-4.094, 0.859, -13.687], [-0.175, 3.729, -13.606], [-6.167, 5.489, -12.783], [-2.192, 2.179, -12.584], [-6.129, 2.343, -12.062], [-2.166, 5.062, -11.911], [-4.626, 4.199, -11.404], [-0.324, 3.4, -11.16], [-1.852, 1.749, -10.117], [-5.917, 1.431, -9.869], [-0.072, 5.52, -9.841], [-3.776, 0.205, -9.653], [-1.919, 2.699, -7.94], [-5.916, 2.776, -7.895], [-3.891, 4.096, -7.824], [-0.042, 4.165, -7.767], [-3.911, -0.018, -5.881], [0.005, 0.026, -5.851], [-5.869, 1.395, -5.907], [-1.965, 1.39, -5.913], [-1.96, 2.772, -3.921], [-5.881, 2.772, -3.921], [-3.921, 4.158, -3.921], [0.0, 4.158, -3.921], [0.0, 0.0, -1.96], [-3.921, 0.0, -1.96], [-1.96, 1.386, -1.96], [-5.881, 1.386, -1.96], [-5.881, 2.772, 0.0], [-1.96, 2.772, 0.0], [0.0, 4.158, 0.0], [-3.921, 4.158, 0.0], [-3.921, 0.0, 1.96], [0.0, 0.0, 1.96], [-5.881, 1.386, 1.96], [-1.96, 1.386, 1.96], [-1.96, 2.772, 3.921], [-5.881, 2.772, 3.921], [-3.921, 4.158, 3.921], [0.0, 4.158, 3.921], [-0.013, -0.004, 5.883], [-3.915, 0.003, 5.872], [-1.958, 1.391, 5.904], [-5.893, 1.379, 5.874], [-3.892, 4.108, 7.788], [-5.91, 2.801, 7.812], [-0.032, 4.186, 7.863], [-1.94, 2.718, 7.921], [-5.913, 1.341, 9.677], [-3.886, 5.55, 9.687], [-0.023, 5.532, 9.867], [-1.955, 1.467, 10.022], [-4.481, 1.761, 11.574], [-3.966, 4.186, 11.651], [-7.759, 3.987, 11.732], [-1.968, 2.684, 12.244], [-5.974, 5.378, 12.967], [-6.107, 2.562, 13.028], [-2.072, 0.592, 13.351], [-3.63, 4.465, 14.087], [-0.499, 4.443, 14.11], [-0.093, 1.633, 14.216], [-4.034, 1.687, 14.269], [-6.0, 3.251, 15.375], [-5.997, 0.319, 15.64], [-2.071, 3.04, 15.719], [-2.084, 0.364, 15.806], [-4.062, 4.467, 16.982], [-0.055, 1.714, 17.016], [-4.11, 1.721, 17.025], [-0.098, 4.474, 16.985], [-6.012, 3.112, 18.357], [-2.085, 0.322, 18.442], [-2.077, 3.095, 18.408], [-6.001, 0.312, 18.432], [-4.05, 1.711, 19.788], [-0.116, 4.488, 19.781], [-4.048, 4.474, 19.787], [-0.112, 1.72, 19.8]]}}], "notes_on_the_results": {"notes": ["at hole barriers under 0.13 eV the Fermi level is inside r²SCAN's own valence band, whose holes may hold the barrier up", "in its cell the two crystals have mixed, so the interface isn't abrupt: the barrier there is that of the mixed layer found, and not of the contact's own crystal and face, and the interface energy includes the heat of that reaction, as far as this thin cell and short search let it go", "the search could add or remove atoms at the chemical potentials given, as if from a reservoir, and the interface energy includes what that gained; had the two crystals been their only source, with pure elements left over, the same cells would give 0.78 J/m², or less if those elements reacted in turn"]}, "run_times": ["structure search with the learned potential PET-MAD, 4 runs (85 to 200 atoms): 365 to 932 s each on 16 vCPUs (AMD EPYC, Intel Xeon).", "r²SCAN relaxation in our DFT code (85 atoms): 66 s on 16 vCPUs (Intel Xeon).", "r²SCAN single point in our DFT code (85 atoms): 333 s on 16 vCPUs (AMD EPYC)."]}